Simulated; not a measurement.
{"conductor": "Al (fcc)", "boundary": "Σ59 (553)[1-10] symmetric tilt boundary", "disorientation_deg": 46.0, "series": ["The resistance of grain boundaries in Al (fcc): symmetric tilt about [1-10]", "The resistance of the Σ59 (553)[1-10] symmetric tilt boundary in cubic conductors"], "method": "Landauer transmission at zero bias between two semi-infinite perfect crystals, from plane-wave PAW DFT in our DFT code, in r²SCAN, PBEsol and LAK (the meta-GGA of Lebeda, Aschebrock and Kümmel), all on one structure. The junction's potential comes from a slab of 96 atoms, with about 15 Å or more of each crystal, k-points that span 38 Å or more, a Gaussian smearing of 0.1 eV and no search for lower electronic states. Each crystal's potential comes from a bulk run of its own. The plane waves fade out smoothly around 300 eV in r²SCAN, 300 eV in PBEsol and 570 eV in LAK. The conductance per area, G, is averaged over the electrons' energies at 300 K, with the atoms at rest, and is summed over 653 inequivalent k-points in r²SCAN, which the program refined. With G₁ and G₂ the perfect crystals' ballistic conductances, the specific resistance is 1/G − (1/G₁ + 1/G₂)/2, a formula that takes the arriving electrons' directions to be randomised. 1 fΩ m² is 10⁻¹⁵ Ω m². In r²SCAN, PBEsol and LAK we left out the program's second self-consistent run, at 300 K and on refined k-points.", "structure_found_by": "The clean boundary is flat, ordered and at 0 K. 1,608 trials on interatomic potentials, ranked by the learned potential PET-MAD, proposed its forms. r²SCAN relaxed the best in a periodic bicrystal, whose boundaries are about 14 Å apart, and this is the lowest that ended soundly, or the simplest that ties with it. It was then set between two perfect crystals at r²SCAN's lattice, which were held at the offset of that bicrystal's grains, and r²SCAN relaxed the 20 Å between them again, in a slab with about 7 Å or more of each.", "tests": "On 15 ordered grain boundaries in 11 conductors, 25 Å of each crystal in the slab changed the resistance by at most 0.5%. Relaxing a region about 10 Å thicker around each of those boundaries changed its resistance by at most 2%. As a second code, SIESTA with TBtrans repeated 200 of our smaller ordered boundaries in PBEsol, on the same structures and by the same formula. Of those, 95 had a guest, and 183 were drawn at random. It gave no result on 2 more. Our DFT code's whole resistance differed from SIESTA's by a median 1.3%, and by at most 20%.", "lab_check": "This method missed its lab check. As a share of what measured polycrystals show for each boundary crossed, which is itself uncertain by up to twofold, the median resistance of clean coincidence boundaries was about 90% in Al, 20% in Cu and 20% in Ni. Against less certain measurements it was about 50% in Au and 80% in Mo. Aluminium's coherent twin resisted 9 times as much as in its one measurement, in each of two programs. Earlier studies by this method missed too, as real boundaries in bulk metals resisted more than the calculated ones.", "results": {"r²SCAN": {"specific_resistance_fOhm_m2": 0.37, "conductance_per_fOhm_m2": 0.9142, "perfect_crystal's_ballistic_conductance_per_fOhm_m2": 1.38, "percent_of_channels_reflected": 33.9, "program's_estimate_of_the_k_sum's_error_in_the_conductance_percent": 0.6}, "PBEsol": {"specific_resistance_fOhm_m2": 0.322, "conductance_per_fOhm_m2": 0.9949, "perfect_crystal's_ballistic_conductance_per_fOhm_m2": 1.46, "percent_of_channels_reflected": 32.0, "program's_estimate_of_the_k_sum's_error_in_the_conductance_percent": 0.6}, "LAK": {"specific_resistance_fOhm_m2": 0.382, "conductance_per_fOhm_m2": 0.8926, "perfect_crystal's_ballistic_conductance_per_fOhm_m2": 1.35, "percent_of_channels_reflected": 34.1, "program's_estimate_of_the_k_sum's_error_in_the_conductance_percent": 0.7}}, "range_across_methods_as_percent_of_their_mean": 16.7, "resistivity_that_one_such_boundary_across_a_line_every_10_nm_would_add_uOhm_cm": {"r²SCAN": 3.7, "PBEsol": 3.22, "LAK": 3.82}, "copper_calculated_likewise": {"boundary": "Σ59 (553)[1-10] symmetric tilt boundary", "specific_resistance_fOhm_m2": {"r²SCAN": 0.211, "PBEsol": 0.21, "LAK": 0.215}, "this_boundary's_over_that": {"r²SCAN": 1.8, "PBEsol": 1.5, "LAK": 1.8}}, "the_boundary": {"about": "In r²SCAN, for the clean boundary in the periodic bicrystal. A bond joins atoms within 3.41 Å. An atom is disturbed if its neighbours lie, as a root mean square, over a tenth of the shortest bond from their places in either grain.", "lattice_constants_A": [3.995, 3.995, 3.995], "energy_J_m2": 0.596, "excess_volume_A3_per_A2": 0.36, "repeat's_area_A2": 30.6, "the_boundary's_plane_is": "no mirror or glide plane", "disturbed_atoms_per_nm2": 32.6, "net_bonds_missing_per_nm2": 16.3, "shortest_distances_A": {"bicrystal": {"Al–Al": 2.66}, "bulk": {"Al–Al": 2.82}}}, "its_electrons": {"method": "r²SCAN", "percent_reflected_at_0.15_eV_below_the_Fermi_level_at_it_and_0.15_eV_above": [33, 34, 34]}, "structure": {"repeat_in_the_plane_A": [[2.8246, 0.0, 0.0], [1.4123, 10.8483, 0.0]], "lower_crystal": {"fills_the_heights_below_A": 3.809, "vectors_A": [[-2.8246, 0.0, 0.0], [1.4123, -10.8483, 0.0], [-1.4123, 2.3903, 0.5201]], "atoms_A": [["Al", 0.706, 4.432, 7.19]]}, "atoms_between_A": [["Al", 2.118, 0.946, 4.071], ["Al", 0.706, 3.334, 4.607], ["Al", 2.118, 5.72, 5.117], ["Al", 3.531, 8.097, 5.634], ["Al", 2.118, 10.497, 6.141], ["Al", 2.118, 2.048, 6.676], ["Al", 0.706, 4.45, 7.19], ["Al", 2.118, 6.816, 7.753], ["Al", 3.531, 9.214, 8.211], ["Al", 0.706, 0.76, 8.744], ["Al", 2.118, 3.191, 9.25], ["Al", 3.531, 5.532, 9.864], ["Al", 2.118, 7.946, 10.326], ["Al", 3.531, 10.274, 10.797], ["Al", 0.706, 1.938, 11.271], ["Al", 2.118, 4.239, 12.027], ["Al", 3.531, 6.746, 12.399], ["Al", 2.118, 9.045, 13.119], ["Al", 2.118, 0.614, 13.175], ["Al", 0.706, 4.962, 14.376], ["Al", 2.118, 2.647, 14.885], ["Al", 0.706, 0.172, 15.444], ["Al", 3.531, 8.595, 15.647], ["Al", 2.118, 6.284, 16.355], ["Al", 0.706, 3.879, 16.963], ["Al", 2.118, 1.48, 17.471], ["Al", 2.118, 9.89, 17.921], ["Al", 3.531, 7.552, 18.439], ["Al", 2.118, 5.17, 18.989], ["Al", 0.706, 2.758, 19.531], ["Al", 2.118, 0.339, 20.023], ["Al", 2.118, 8.811, 20.548], ["Al", 3.531, 6.431, 21.059], ["Al", 2.118, 4.034, 21.598], ["Al", 0.706, 1.634, 22.112], ["Al", 3.531, 10.09, 22.627], ["Al", 2.118, 7.708, 23.139], ["Al", 0.706, 5.322, 23.668]], "upper_crystal": {"fills_the_heights_above_A": 23.937, "vectors_A": [[2.8246, 0.0, 0.0], [-1.4123, 10.8483, 0.0], [1.4123, -2.3903, 0.5201]], "atoms_A": [["Al", 3.531, 6.416, 21.076]]}}, "run_times": ["r²SCAN relaxation between two leads, in our DFT code (64 atoms): 12 s on 32 vCPUs (AMD EPYC).", "r²SCAN transmission in our DFT code (96 atoms): 39 s on one H100.", "PBEsol transmission in our DFT code (96 atoms): 43 s on one H100.", "LAK transmission in our DFT code (96 atoms): 54 s on one H100."]}